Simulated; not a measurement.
{"formula": "CoSc7Br12", "space_group": "R-3", "property": "vacancy", "of": {"defect": "Co vacancy", "charge": 0}, "method": {"name": "r²SCAN+rVV10 supercell, relaxed in a fixed cell", "program": "dft", "known_error": "In 25 pure metals the vacancy's energy was 0.3 eV from the measured one on average and up to 1.1 eV off, and five vacancies other than O's in compounds with a gap were 0.2 to 1.1 eV too low; no alloy or metallic compound was checked, and of magnetic compounds only two oxides, whose O vacancies were 0.3 and 0.9 eV too high."}, "notes": ["Only the neutral defect was calculated, though in a crystal with a gap a charged one may cost less."], "caution": "The crystal's structure or ground state is in some doubt; see the notes after the results.", "values": {"formation_energy_with_its_atom_put_in_its_element_eV": null, "element_as": null, "change_of_net_moment_muB": null}, "structure": {"cell": {"a": 13.754, "c": 9.57}, "sites": [["Co", "3a", 0, 0, 0], ["Sc", "3b", 0, 0, 0.5], ["Sc", "18f", 0.0444, 0.1609, 0.8593], ["Br", "18f", 0.0198, 0.5874, 0.6587], ["Br", "18f", 0.0501, 0.1761, 0.3383]], "relaxed_in": "r²SCAN+rVV10", "starting_structure": "a calculated one from the Materials Project"}, "ground_state": {"method": "r²SCAN+rVV10", "program": "dft", "energy_above_hull_meV_per_atom": 0, "magnetic_order": "none"}, "notes_on_the_results": {"notes": ["Its energy isn't settled. On one site it lies lower with no atom moved than in any relaxation that finished, so its lowest form wasn't found. In a supercell of 60 atoms that repeats every 10.2 Å, the calculation gave 1.81 eV for the vacancy, against ferromagnetic fcc Co (space group Fm-3m, lower in r²SCAN+rVV10 than its usual form). The cell's net moment changed by 7.00 μB. A lone vacancy's energy in this crystal may be very different, so nothing here counts as a value. A learned potential (PET-OMat) gave DFT its first guess.", "The remaining notes are on the crystal's structure and ground state.", "In r²SCAN+rVV10, a gap as narrow as this crystal's is often half the real one, or less."]}, "run_times": {"this_property": ["The learned potential PET-OMat, relaxations of a supercell with a vacancy (59 atoms, 1 defect position): 34 s on 16 vCPUs (AMD EPYC).", "r²SCAN+rVV10 relaxation in a fixed cell, 4 runs (8 k-points): from 38 s (60 atoms, 5 steps) to 4.1 min (59 atoms, spin-polarised, 13 steps) on 16 vCPUs (AMD EPYC), summing to 7.3 min.", "r²SCAN+rVV10 single point, 7 runs: from 21 s (20 atoms, 108 k-points) to 1.8 min (59 atoms, 36 k-points, spin-polarised) on 16 vCPUs (AMD EPYC), summing to 8.7 min.", "r²SCAN+rVV10 single point (20 atoms, 24 k-points): 33 s on 4 vCPUs (AMD EPYC).", "Together these used 4.4 vCPU-hours.", "Its runs, timed or not, include those on the perfect crystal, but not any shared ones behind its element's energy."]}}